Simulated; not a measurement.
{"formula": "Mg2TiSnO6", "space_group": "R3", "property": "Seebeck coefficient against doping and temperature", "of": {"carriers": "electrons"}, "method": {"name": "Boltzmann equation at a constant relaxation time, on r²SCAN's bands with spin–orbit coupling", "program": "The DFT code and BoltzTraP2 26.3.1", "known_error": "In our only tests with gaps over 1 eV in r²SCAN, on three oxides and TiCoSb, whose gaps reach 2.2 eV, it fell short of all 14 measured coefficients, typically by a third."}, "notes": ["BoltzTraP2 interpolated the bands from 244 k-points that symmetry leaves distinct, and misses further points near the edges by about 3 meV.", "Each mass is that of one parabolic band with as many electrons and the same conductivity or Seebeck coefficient.", "The values without an axis are for grains of all orientations side by side.", "While one sign of carrier conducts, the coefficient depends on how the relaxation time changes with energy, and not on its length. The second set of values has scattering in proportion to the density of states, which in doped crystals missed measurements by more, nearly always falling short, and sometimes had the wrong sign.", "Doping only moves the Fermi level in the static crystal's bands, which is crude at 10²¹ per cm³. Phonon drag and polarons are left out, and whether the crystal can be so doped or so heated isn't calculated.", "The remaining notes are on the crystal's structure and ground state.", "In a wide-gap oxide of Ti, V, Nb, Ta, Mo or W, the gap in r²SCAN is typically 0 to 15% below the measured edge of absorption, by our tests."], "caution": "Some of these results are doubtful; see the notes after them.", "values": {"net_doping_per_cm3": [1e+18, 1e+19, 1e+20, 1e+21], "seebeck_coefficient_microvolt_per_K": {"300 K": [-666, -468, -274, -110], "600 K": [-755, -557, -360, -170], "900 K": [-795, -597, -399, -203]}, "seebeck_coefficient_with_scattering_by_density_of_states_microvolt_per_K": {"300 K": [-600, -402, -210, -50], "600 K": [-692, -493, -296, -111], "900 K": [-743, -544, -347, -153]}, "seebeck_coefficient_by_axis_microvolt_per_K": {"a": {"300 K": [-668, -470, -276, -112], "600 K": [-757, -559, -362, -172], "900 K": [-796, -597, -399, -202]}, "c": {"300 K": [-662, -464, -270, -104], "600 K": [-751, -553, -356, -167], "900 K": [-794, -596, -398, -203]}}, "conductivity_over_relaxation_time_1e18_per_ohm_m_s": {"300 K": [0.015, 0.15, 1.4, 12], "600 K": [0.011, 0.11, 1.0, 9.2], "900 K": [0.0076, 0.076, 0.75, 6.8]}, "conductivity_over_relaxation_time_by_axis_1e18_per_ohm_m_s": {"a": {"300 K": [0.014, 0.14, 1.4, 12], "600 K": [0.011, 0.11, 1.1, 9.3], "900 K": [0.0077, 0.077, 0.76, 6.9]}, "c": {"300 K": [0.015, 0.15, 1.4, 12], "600 K": [0.01, 0.1, 1.0, 8.8], "900 K": [0.0073, 0.073, 0.72, 6.5]}}, "fermi_level_above_the_conduction_band_bottom_eV": {"300 K": [-0.14, -0.08, -0.01, 0.08], "600 K": [-0.34, -0.22, -0.1, 0.04], "900 K": [-0.57, -0.39, -0.21, -0.02]}, "conductivity_mass_in_electron_masses": {"300 K": [1.9, 1.9, 2.0, 2.3], "600 K": [2.7, 2.7, 2.7, 3.1], "900 K": [3.7, 3.7, 3.8, 4.2]}, "seebeck_mass_in_electron_masses": {"300 K": [3.8, 3.8, 3.8, 4.0], "600 K": [3.8, 3.8, 3.8, 3.7], "900 K": [3.5, 3.4, 3.4, 3.3]}, "highest_power_factor_over_relaxation_time_1e10_W_per_m_K2_s": {"300 K": 15, "600 K": 27, "900 K": 28}, "doping_at_that_power_factor_per_cm3": {"300 K": 5e+20, "600 K": 9e+20, "900 K": 1e+21}, "seebeck_coefficient_at_that_power_factor_microvolt_per_K": {"300 K": -147, "600 K": -179, "900 K": -203}, "gap_of_these_bands_eV": 3.69}, "structure": {"cell": {"a": 5.155, "c": 13.848}, "sites": [["Mg", "3a", 0, 0, 0], ["Mg", "3a", 0, 0, 0.4967], ["Ti", "3a", 0, 0, 0.209], ["Sn", "3a", 0, 0, 0.7086], ["O", "9b", 0.0378, 0.3447, 0.2716], ["O", "9b", 0.042, 0.6754, 0.7741]], "relaxed_in": "r²SCAN", "starting_structure": "a calculated one from the Alexandria database"}, "ground_state": {"method": "r²SCAN", "program": "dft", "energy_above_hull_meV_per_atom": 30, "magnetic_order": "none"}, "notes_on_the_results": {"notes": ["The bands have a gap of 3.69 eV, against a gap of 3.70 eV without spin–orbit coupling.", "Within 0.3 eV of their bottom, the conduction bands have minima at the zone-boundary point k = (0, 0.5, 1) (3 valleys) and at the zone-boundary point k = (0, 0, 1.5) (one valley, 0.21 eV higher). Here k is in the reciprocal axes of the conventional cell. Valleys with a barrier of under 15 meV between them count as one.", "The highest power factor is sought among the dopings of 10¹⁷ to 10²¹ per cm³ that give the coefficient the carriers' own sign, and leave the Fermi level within 0.5 eV of the gap. At 900 K it is still rising at one of those limits."]}, "run_times": {"this_property": ["r²SCAN+SOC single point with band energies, 2 runs (10 atoms, 98 k-points): 16 s (bands at 60 k-points) and 29 s (bands at 224 k-points) on 16 vCPUs (Intel Xeon).", "BoltzTraP2, band interpolation and Boltzmann transport (10 atoms, 22 bands, 244 irreducible k-points): 14 s on 4 vCPUs (AMD EPYC).", "BoltzTraP2, band interpolation and search for valleys (10 atoms, 22 bands, 244 irreducible k-points): 4 s on 4 vCPUs (AMD EPYC).", "Together these used 13 vCPU-minutes."]}}